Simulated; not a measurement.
{"formula": "Th4SeS3", "space_group": "Cmmm", "property": "relaxed structure and formation energy", "method": {"name": "r²SCAN", "program": "our DFT code", "known_error": "On compounds other than oxides and halides in our tests, it missed measured formation enthalpies by 0.06 eV per atom and volumes by 1.6% on average. Its competing phases and elements may have used any of our builds. Put on one zero, their energies agreed within 0.13 meV per atom in nine of ten, but about one magnetic run in fifty ended in another state."}, "notes": ["A learned potential took the relaxation's first steps, and DFT finished it. No distortion of lower symmetry was looked for, except any that an order of spins or orbitals brings, so the crystal may be unstable against one.", "The values with spin–orbit coupling rest on a further run, with no atom moved. All the others leave it out. In our tests on ThN and ThTe, the coupling raised the formation energy by 0.01 eV per atom in our DFT code, but by 0.06 and 0.03 in VASP.", "The hull is built from a list of measured and predicted phases of these elements, in the same method. Most of those were relaxed by a learned potential and then loosely by DFT, which in a few left the potential's cell as it was.", "In our tests the cohesive energies of Th to Cm missed by up to 1 eV per atom.", "The states at the Fermi level are averaged over about 0.1 eV.", "A label such as Th1 counts that element's sites, in the structure's order.", "The formation energy is relative to fcc Th, trigonal Se and orthorhombic S₈.", "Our list of phases has no other structure of this formula, so none was compared.", "Thorium has no stable isotope, so this crystal is radioactive."], "values": {"formation_energy_eV_per_atom": -1.957, "energy_above_hull_meV_per_atom": 5, "cohesive_energy_eV_per_atom": 6.35, "band_gap_eV": 0.0, "states_at_fermi_level_per_eV_per_atom": 0.72, "unenhanced_sommerfeld_coefficient_mJ_per_K2_per_mol_of_atoms": 1.69, "density_g_per_cm3": 9.49, "volume_Å3_per_atom": 24.14, "magnetic_order": "none", "formation_energy_with_spin_orbit_eV_per_atom": -1.942, "band_gap_with_spin_orbit_eV": 0.0, "states_at_fermi_level_with_spin_orbit_per_eV_per_atom": 0.72, "dimensions_of_bonding": 3, "is_polar": false, "nearest_neighbours_Å": {"Th–S": 2.83, "Th–Se": 2.95}, "neighbours": {"Th1": "4 S (2 at 2.83 and 2 at 2.89 Å), 2 Se at 2.95 Å and 11 Th at 3.92 to 4.17 Å [ThS₄Se₂ octahedron]", "Th2": "5 S (1 at 2.83 and 4 at 2.89 Å), 1 Se at 2.95 Å and 12 Th at 4.00 to 4.17 Å [ThS₅Se octahedron]", "Se": "6 Th at 2.95 Å", "S1": "6 Th at 2.83 Å", "S2": "6 Th at 2.89 Å"}, "lowest_mixture_of_other_formulas": [{"formula": "ThS", "space_group": "Fm-3m", "share_of_atoms": 0.5, "formation_energy_eV_per_atom": -2.041, "structure_is_from": "the Materials Project"}, {"formula": "Th2SeS", "space_group": "R-3m", "share_of_atoms": 0.5, "formation_energy_eV_per_atom": -1.882, "structure_is_from": "Alexandria"}], "energy_above_that_mixture_meV_per_atom": 5}, "structure": {"cell": {"a": 8.199, "b": 11.559, "c": 4.075}, "sites": [["Th", "4g", 0.2393, 0, 0], ["Th", "4j", 0, 0.2447, 0.5], ["Se", "2c", 0.5, 0, 0.5], ["S", "2d", 0, 0, 0.5], ["S", "4e", 0.25, 0.25, 0]], "relaxed_in": "r²SCAN", "before_relaxation": {"source": "a calculated one from the Alexandria database", "space_group": "Cmmm", "cell": {"a": 8.138, "b": 11.57, "c": 4.096}, "sites": [["Th", "4g", 0.2386, 0, 0], ["Th", "4j", 0, 0.2446, 0.5], ["Se", "2c", 0.5, 0, 0.5], ["S", "2d", 0, 0, 0.5], ["S", "4e", 0.25, 0.25, 0]]}}, "notes_on_the_results": {"notes": ["Through its 2 Se and 4 S, Th1 shares edges with 12 Th, and corners with 6 Th (Th–S/Se–Th 180°). Through its 1 Se and 5 S, Th2 shares edges with 12 Th, and corners with 6 Th (Th–S/Se–Th 180°).", "No lower state came from starting with parallel or opposed spins. The first, coarse run had moments, which died in the relaxation."]}, "run_times": {"relaxation_and_ground_state": ["The learned potential PET-MAD, first guess at the structure, which DFT may not use (8 atoms): 22 s on 4 vCPUs (AMD EPYC).", "Our DFT code, r²SCAN single point, 9 runs (8 atoms): from 18 s (216 k-points, light settings) to 53 s (180 k-points, spin-polarised, light settings) on 4 vCPUs (Intel Xeon), summing to 4.8 min.", "Our DFT code, r²SCAN single point, 3 runs (16 atoms, 108 k-points, spin-polarised, light settings): 12 to 18 s each on 16 vCPUs (Intel Xeon), summing to 46 s.", "Our DFT code, r²SCAN relaxation, 3 runs (8 atoms): from 14 s (432 k-points, 4 steps) to 27 s (224 k-points, spin-polarised, 5 steps) on 16 vCPUs (Intel Xeon), summing to 58 s.", "Our DFT code, r²SCAN single point with band energies (8 atoms, 240 k-points, bands at 185 k-points): 8 s on 16 vCPUs (AMD EPYC).", "Our DFT code, r²SCAN single point with density of states (8 atoms, 96 k-points, 768-point k-mesh for the density of states): 30 s on 4 vCPUs (Intel Xeon).", "Our DFT code, r²SCAN+SOC single point with density of states (8 atoms, 96 k-points, 768-point k-mesh for the density of states): 42 s on 16 vCPUs (Intel Xeon).", "Together these used 64 vCPU-minutes."]}}